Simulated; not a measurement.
{"formula": "Sr4Si23", "space_group": "Pm-3n", "property": "orbital make-up of the electronic states", "method": {"name": "r²SCAN, with Löwdin's projections of the states", "program": "our DFT code", "known_error": "In our tests on 61 crystals, our DFT code and VASP agreed within 0.05 eV on a centre and 1 point on a share nine times in ten, but another choice of orbitals often changes a share by 10 to 60% of itself, and typically moves a centre by 0.1 eV, or by 0.3 for an early metal's d and 0.7 for a metal's p."}, "notes": ["Our DFT code projects the states on free atoms' orbitals, made orthogonal by Löwdin's method, and our own script averages over energy, so counts and shares are approximate.", "A shell's centre is the mean energy of the middle 80% of its filled states, over all its element's atoms, and its marks are the means around their 10% and 90% points. Its count includes its share of the bonds, so a formally empty shell has one too.", "Energies are from the Fermi level, and states are counted down to −17 eV. A shell may have gaps between its marks, so its centre is a mean and needn't be a level. Weight in a distant band can pull a mark far out, and the centre too.", "Densities of states are of both spins, and are converged to about 5%, except beside narrow peaks and in dips. Those at the Fermi level are averaged over about 0.1 eV, so beside a steep edge they take in its tail.", "The rest of the states lies in shells that aren't named, such as most elements' outer s, or in no orbital, as between the atoms. Most metals' empty p shells aren't projected on, so their neighbours' counts and shares take in part of that weight.", "The empty d shell of Sr is projected on for the shares, and not for the counts.", "The d shell of Sr is wide enough to take in part of the neighbours' states, so its weight at the Fermi level can be too high."], "values": {"filled_shells": {"Si 3p": {"electrons_per_atom": 3.0, "centre_eV": -4.62, "lower_mark_eV": -9.4, "upper_mark_eV": -1.8}}, "states_at_the_fermi_level_per_eV_per_atom": 0.43, "mean_states_per_eV_per_atom_in_ranges_from_the_fermi_level": {"−1.5 to 0 eV": 0.2, "−0.3 to 0 eV": 0.44, "0 to 0.3 eV": 0.42, "0 to 1.5 eV": 0.52}, "shares_at_the_fermi_level_percent": {"Si 3p": 53, "Sr 4d": 19, "the rest": 28}, "states_at_the_fermi_level_per_eV_per_atom_of_its_element": {"Sr 4d": 0.56, "Si 3p": 0.27}}, "structure": {"cell": {"a": 10.256}, "sites": [["Sr", "2a", 0, 0, 0], ["Sr", "6c", 0.25, 0, 0.5], ["Si", "6d", 0.25, 0.5, 0], ["Si", "16i", 0.1848, 0.1848, 0.1848], ["Si", "24k", 0, 0.1191, 0.3066]], "relaxed_in": "r²SCAN", "starting_structure": "a calculated one from the Alexandria database"}, "ground_state": {"method": "r²SCAN", "program": "our DFT code", "energy_above_hull_meV_per_atom": 87, "magnetic_order": "none"}, "notes_on_the_results": {"notes": ["Within 1.5 eV of the Fermi level the density of states, per eV and atom and averaged over about 0.1 eV, is highest (0.62) at +1.20 eV. Unaveraged, it is under 0.002, as in a gap or a very light band, from about −1.96 to −1.11 eV."]}, "run_times": {"this_property": ["Our DFT code, r²SCAN single point with density of states, 2 runs (54 atoms, 4×4×4 k-mesh, 7×7×7 k-mesh for the density of states): 1.8 to 2.1 min each on 16 vCPUs (Intel Xeon).", "Of these, the runs added for the analysis of the shells (methods run: r²SCAN) used 29 vCPU-minutes.", "Of these, the runs added for the analysis of the Fermi level (methods run: r²SCAN) used 34 vCPU-minutes.", "A calculation may also rest on runs that weren't added for it."]}}